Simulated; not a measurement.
{"step": "Ru(CH3C(CH2)CH3)Cl(CO)3* → RuCl(CO)3* + CH3C(CH2)CH3*", "face": "RuAl(110)", "about": "Part of a network of reactions for the thermal atomic layer deposition of RuAl on itself. The slab was cut from the crystal at rev-vdW-DF2's lattice (a = 2.993 Å), and is 6.3 Å thick, with its lowest 50% of atoms held and Al and Ru outermost. In rev-vdW-DF2 its surface energy is 42% above that of the lowest face that was tried, (100), at chemical potentials midway between those of the film's equilibria with its two neighbouring solids. In rev-vdW-DF2's tests of this slab with Cl, CO and an adatom, a finer k-mesh than the energies' moved an energy of adsorption by up to 0.007 eV (0.4%), a wider cell (where the site was the same) by 0.01 eV (0.6%), and more held layers by 0.05 eV (2.7%), where the percentages are of those energies' mean size. The clean slab has no moment in rev-vdW-DF2, but r²SCAN+rVV10 has a magnetic state that is 1 meV an atom lower, which isn't used.", "method": "Plane-wave PAW DFT in our DFT code. rev-vdW-DF2 made the structures and vibrations, from starts that learned potentials proposed, and r²SCAN+rVV10, optB88-vdW and RPBE are single points on those structures. optB88-vdW is close kin to rev-vdW-DF2, so their agreement shows little, and RPBE has no dispersion, so it binds large fragments too weakly. A star marks what is adsorbed. Each fragment is alone in its cell on a clean face, where a film that grows is crowded and rough. Energies are electronic, with no zero-point energy unless they say so. The slab is Al56Ru56, with its lowest 56 atoms held, in a cell of 1.77 nm² by 25 Å, with a dipole correction. Its k-mesh is 2×2 shifted for structures and 3×3 shifted for energies, which are extrapolated from a Gaussian smearing of 0.2 eV. Each energy had a search for lower electronic states. rev-vdW-DF2's also tested for a magnet, and the other methods have spin only where it found one. Wavenumbers are with the slab held still, so by the reduced mass the stretch of a bond to one of its atoms is too low, by up to about half where that atom is much the lighter. Reactants and products are each at their lowest found, and apart, from runs that aren't among those timed here. Atoms count as bonded within 1.22 times the sum of their covalent radii plus 0.1 Å, and hollows of different stacking aren't told apart.", "search": "The learned potential PET-MAD began 32 scans, and refined the lowest, which it also tried at 24 other places. Another learned potential climbed from 32 copies of the lowest tops. A second search began from a low pose of Ru(CH3C(CH2)CH3)Cl(CO)3* that DFT had relaxed. DFT tried 1 of the lowest paths, and a lower one may exist. Moves between sites and conformers are taken to be faster than the step. One calculator jumped between all these structures, which is the likely cause of any warning on its trajectory's energy.", "known_errors": ["Against 15 barriers of small molecules on Ru, Rh, Ir and NiAl, derived from measurements (three are those of functionals that match molecular beams, one of them RPBE), the mean absolute error was 0.41 eV (46% of the mean size) in rev-vdW-DF2, 0.50 (55%) in r²SCAN+rVV10, 0.35 (39%) in optB88-vdW and 0.16 (18%) in RPBE. On average rev-vdW-DF2 put the 7 from the gas 0.56 eV (77%) too low, the 5 splittings on the surface 0.29 eV (31%) too low and the 3 recombinations 0.28 eV (22%) too high. In rev-vdW-DF2, 29 differences between them of over 0.2 eV (0.87 on average) were 58% off, and 86% had the right sign. So rev-vdW-DF2 missed our pass mark (0.2 eV and 25%, with differences under 50% off and 85% right in sign). RPBE met it. Trends between faces are barely tested. No measured case had a halogen, a precursor or a large ligand, or was on Mo or a silicide.", "In all 26 whole reactions that were checked against tabulated enthalpies (of metal halides, carbonyls and RuO₄), all four methods put the way from the gaseous precursor to the film too far uphill, by a mean 1.6 to 1.9 eV a molecule (47% to 57% of the mean size). Their spread doesn't show this error, and how it's shared among the steps is unknown.", "A random 162 steps were searched again on PET-MAD alone, about three times as hard and from another seed. In rev-vdW-DF2 its top was over 0.1 eV lower (about 14% of a typical barrier) in 24, and that much higher in 11. Only 10 of the lower ones were converged saddles that lead to the products, and those were at most 0.5 eV lower.", "As a test of the program alone, VASP made r²SCAN+rVV10 single points on the same structures for 1099 steps of smaller fragments without spin. Its barriers differed from our DFT code's by a mean 0.004 eV (0.6% of their mean size), and by at most 0.03."], "outcome": "The top is a saddle that was converged on DFT's forces, with a negative curvature along its mode. DFT relaxations from its two sides gave the structures before and after it. Those could stop at 0.05 eV/Å, so either may be a shelf and no true minimum.", "top_above_the_reactants_eV": {"rev-vdW-DF2": 1.34, "r²SCAN+rVV10": 1.54, "optB88-vdW": 1.21, "RPBE": 0.87, "range": "0.67 eV, 54% of their mean size (0.33 eV without RPBE)"}, "reaction_energy_eV": {"rev-vdW-DF2": -0.26, "r²SCAN+rVV10": -0.29, "optB88-vdW": -0.12, "RPBE": -0.06, "range": "0.23 eV, 126% of their mean size (0.17 eV without RPBE)", "signs": "agree"}, "rates": {"about": "By transition-state theory, at kT/h over the highest in free energy of the top and the two sides, with no tunnelling, diffusion or count of equivalent paths. Where two fragments meet, a constant is per site, and is to be multiplied by both coverages. The adsorbate's atoms vibrate harmonically on a rigid slab, with imaginary modes and those under 50 cm⁻¹ raised to that, which understates the entropy of what is loosely bound.", "°C": [200, 300, 400], "forward": {"rev-vdW-DF2_zero_point_change_to_the_top_eV": -0.05, "rev-vdW-DF2_prefactor_over_the_top_at_300_°C_per_s": "3.1e+14", "log10_rate_constant_per_s": {"rev-vdW-DF2": [0.6, 3.1, 4.9], "r²SCAN+rVV10": [-1.5, 1.4, 3.4], "optB88-vdW": [2.0, 4.2, 5.8], "RPBE": [5.6, 7.2, 8.4], "range": [7.1, 5.8, 5.0], "range_without_RPBE": [3.5, 2.8, 2.4]}}, "backward": {"rev-vdW-DF2_zero_point_change_to_the_top_eV": 0.03, "rev-vdW-DF2_prefactor_over_the_top_at_300_°C_per_s": "6.5e+14", "log10_rate_constant_per_s": {"rev-vdW-DF2": [-2.6, 0.5, 2.7], "r²SCAN+rVV10": [-5.1, -1.5, 1.0], "optB88-vdW": [0.2, 2.8, 4.7], "RPBE": [4.5, 6.4, 7.7], "range": [9.6, 7.9, 6.7], "range_without_RPBE": [5.3, 4.3, 3.7]}}}, "in_rev-vdW-DF2": {"apart": {"Ru(CH3C(CH2)CH3)Cl(CO)3*": "Ru to 2 Al and 2 Ru; C to 1 Al and 2 Ru (×3); O to 1 Ru (×2); Cl to 2 Ru", "RuCl(CO)3*": "Ru to 2 Al and 2 Ru; C to 1 Al and 2 Ru (×3); O to 1 Ru (×2); Cl to 2 Ru", "CH3C(CH2)CH3*": "C to 1 Al and 2 Ru; C to 1 Ru"}, "along_the_path": {"before": {"eV_against_the_top_on_the_structures_mesh": -0.17, "parting_Ru1–C2_Å": 2.35, "bonded": "Ru to 2 Al and 2 Ru; C to 1 Al and 2 Ru (×2); O to 1 Ru (×2); Cl to 2 Ru"}, "top": {"eV_against_the_top_on_the_structures_mesh": 0.0, "parting_Ru1–C2_Å": 3.0, "bonded": "Ru to 2 Al and 2 Ru; C to 1 Al and 2 Ru (×2); O to 1 Ru (×2); Cl to 1 Ru"}, "after": {"eV_against_the_top_on_the_structures_mesh": -0.84, "parting_Ru1–C2_Å": 4.6, "bonded": "Ru to 2 Al and 2 Ru; C to 1 Ru (×2); H to 1 Ru; C to 1 Al and 2 Ru (×2); O to 1 Ru (×2); Cl to 1 Ru"}}, "at_the_top": {"bonds_to_the_slab_Å": {"Ru1–Al(s)": [2.65, 2.72], "Ru1–Ru(s)": [2.77, 2.95], "C16–Ru(s)": [2.08, 2.17], "C16–Al(s)": [2.37], "O17–Ru(s)": [2.27], "C18–Ru(s)": [2.09, 2.19], "C18–Al(s)": [2.29], "O19–Ru(s)": [2.26], "Cl20–Ru(s)": [2.44]}, "own_bonds_Å": {"C2–C5": 1.35, "C5–C6": 1.5, "C5–C10": 1.5, "Ru1–C14": 1.89, "C14–O15": 1.16, "Ru1–C16": 2.08, "C16–O17": 1.24, "Ru1–C18": 2.05, "C18–O19": 1.25, "Ru1–Cl20": 2.44}, "bader_charge_e": -1.72, "bader_charges_e": {"Ru1": 0.35, "C2": -0.11, "C5": 0.0, "C6": 0.02, "C10": 0.03, "C14": 0.95, "O15": -1.1, "C16": 0.32, "O17": -1.06, "C18": 0.28, "O19": -1.05, "Cl20": -0.49}, "work_function_eV": {"clean": 4.91, "with_it": 4.73}, "d_band_centre_of_the_bonded_atoms_when_clean_eV": -0.83, "largest_move_of_a_slab_atom_Å": 0.23, "wavenumbers_cm-1": "35i 41 49 54 62 75 102 106 112 119 132 151 156 168 181 197 217 254 260 279 321 349 361 382 392 401 429 441 443 456 485 552 676 808 829 932 961 984 1048 1059 1270 1347 1358 1368 1407 1422 1429 1440 1442 1475 1589 1979 2827 2931 2937 2982 2991 3025 3032 3128", "structure_Å": "Ru1 0.00 0.00 2.06; C2 -0.82 -2.73 3.01; H3 0.24 -2.99 2.92; H4 -1.48 -2.98 2.16; C5 -1.36 -2.33 4.18; C6 -0.51 -2.18 5.41; H7 -0.72 -1.24 5.94; H8 -0.75 -2.99 6.11; H9 0.56 -2.23 5.18; C10 -2.82 -2.08 4.35; H11 -3.01 -1.04 4.66; H12 -3.22 -2.73 5.14; H13 -3.38 -2.27 3.42; C14 -0.37 0.70 3.78; O15 -0.62 1.15 4.81; C16 -1.99 0.36 1.56; O17 -3.01 0.24 2.26; C18 0.40 1.95 1.54; O19 0.84 2.87 2.25; Cl20 2.14 -1.13 2.37; Al(s) 1.40 0.77 -0.14; Al(s) -1.09 -1.06 -0.11; Ru(s) 1.39 -1.74 0.12; Ru(s) -1.17 1.67 0.19; Ru(s) -3.52 -0.06 0.07; Ru(s) 1.28 3.32 0.08"}}, "notes": ["Whatever has over nine atoms other than H is in a wider cell than the rest. Each energy is taken against its own cell's clean slab."], "doubts": ["Some of these results are doubtful; see the notes after them."], "notes_on_the_results": {"doubts": ["Ru(CH3C(CH2)CH3)Cl(CO)3* has a ligand that touches its Ru only by another atom than the usual C, which is 2.60 Å away."]}, "run_times": ["a search for a fragment's poses with the learned potential PET-MAD (132 atoms): 1,566 s on 16 vCPUs (AMD EPYC).", "a search for a step's saddles with the learned potential PET-MAD, 2 runs (132 atoms): 2,069 to 2,511 s each on 16 vCPUs (Intel Xeon).", "rev-vdW-DF2 search for a saddle and its ends in our DFT code, with the learned potential PET-MAD choosing the steps, 2 runs (132 atoms): 2,329 to 10,236 s each on 16 vCPUs (Intel Xeon).", "rev-vdW-DF2 relaxation of a slab in our DFT code (112 atoms): 59 s on 16 vCPUs (Intel Xeon).", "rev-vdW-DF2 single point on a slab in our DFT code, with a search for lower electronic states, 3 runs (112 to 132 atoms): 43 to 1,091 s each on 16 vCPUs (AMD EPYC, Intel Xeon).", "r²SCAN+rVV10 single point on a slab in our DFT code, with a search for lower electronic states, 2 runs (112 to 132 atoms): 177 to 523 s each on 16 vCPUs (AMD EPYC, Intel Xeon).", "optB88-vdW single point on a slab in our DFT code, with a search for lower electronic states, 2 runs (112 to 132 atoms): 153 to 302 s each on 16 vCPUs (Intel Xeon).", "RPBE single point on a slab in our DFT code, with a search for lower electronic states, 2 runs (112 to 132 atoms): 69 to 138 s each on 16 vCPUs (AMD EPYC, Intel Xeon).", "searches for saddles and their ends with a learned potential, and not DFT (132 atoms): 44 s on one shared H100.", "rev-vdW-DF2 force constants of an adsorbate by finite differences in our DFT code, 4 runs (132 atoms): 869 to 2,773 s each on 16 vCPUs (AMD EPYC, Intel Xeon)."]}